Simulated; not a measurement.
{"material": "amorphous Hf₀.₅Sc₀.₅O₁.₀₇N₀.₄₆ on GaN", "family": "amorphous insulators on GaN and silicon carbide", "design": {"channel": "GaN", "host": "Sc", "guest": "Hf", "share": 0.5, "nitrogen": 0.3}, "what": "one periodic stack of amorphous Hf₀.₅Sc₀.₅O₁.₀₇N₀.₄₆ and GaN(0001), with two interfaces", "formula": "Ga120Hf22Sc22H18N142O53", "method": "Quenched from the melt with the learned potential PET-MAD, and partly relaxed in r²SCAN with the channel's inner planes held. The barriers use this stack's line-up, HSE06 edges for the channel, and dielectric-dependent PBE0 edges for the vibrating glass. The channel is two mirrored halves, whose backs are capped with hydrogen and face each other across a gap.", "check_against_measurements": {"summary": "Barriers for holes were compared with 18 photoemission values from three groups, mostly of simple oxides on GaN. A change of insulator within one group's values was 0.63 eV off, against 1.03 eV for predicting no change, but among the metal oxides alone it was hardly better than predicting no change. Barriers for electrons failed the same check (1.6 eV off, no better than no change), and oxynitrides, the interface's own dipole and the other properties are unchecked.", "properties": {"barrier for holes": {"bar": "missed, with an error in a change of 0.63 eV, where 0.5 was allowed and predicting no change gives 1.03", "least_change_taken_as_resolved": "0.65 eV"}}, "failed": {"barrier for electrons": "an error in a change of 1.63 eV, against a bar of 0.50 and 1.60 for predicting no change"}}, "known_limit": "Against 12 measured cases on GaN and SiC, ten of this method's conduction edges were within about 0.8 eV, as often high as low. MgO's was about 3 eV too low, and that of an oxide of Al and Ti 1.5 eV too high. So a change in the barrier for electrons between insulators was no better than predicting none.", "caveats": ["By our own rule, a cell is partly crystallised if its cations' strongest Bragg peak is over half a perfect crystal's. Glassy ones have 0.15 to 0.4 of it, and some lie between.", "The hybrid's gaps of these glasses can miss those of real films by about 2 eV either way. Silica's is 9.9 eV against a measured 8.9 (Afanas'ev and Stesmans, 2000), and MgO's barriers on GaN are 2.3 eV for holes and 0.1 for electrons, against a measured 1.2 and 2.8 (Supardan and colleagues, 2019)."], "against_photoemission": "This very pair wasn't compared. In the check's HfO₂ on GaN, the barrier for holes is 0.31 eV above the median of 2 series of measurements (whose values span 1.3 eV). Nitrogen moves the valence edge, and this design may miss by another amount.", "quench_ps": 13.8, "partly_crystallised": false, "strongest_bragg_peak_of_the_cations": 0.382, "barriers_ev": {"electrons": 1.257, "holes": -0.257}, "r2scan_gap_at_one_k_point_ev": 1.704, "largest_force_left_ev_angstrom": 1.155, "structure_from_learned_potential": {"lattice_angstrom": [[9.567, 5.524, 0.0], [-9.567, 5.524, 0.0], [0.0, 0.0, 44.671]], "sites_fractional": [["Ga", 0.0009, 0.4963, 0.6289], ["Ga", 0.1702, 0.8324, 0.6263], ["Ga", 0.0028, 0.9967, 0.6293], ["Ga", 0.1712, 0.3278, 0.6262], ["Ga", 0.3364, 0.6649, 0.6263], ["Ga", 0.3367, 0.1637, 0.6275], ["Ga", 0.5056, 0.4971, 0.629], ["Ga", 0.671, 0.8298, 0.6293], ["Ga", 0.5023, 0.9954, 0.627], ["Ga", 0.6688, 0.329, 0.6277], ["Ga", 0.8394, 0.6643, 0.6282], ["Ga", 0.8358, 0.1603, 0.6277], ["N", 0.167, 0.6625, 0.6137], ["N", 0.3379, 0.9989, 0.6129], ["N", 0.1697, 0.1618, 0.6133], ["N", 0.3387, 0.4973, 0.6139], ["N", 0.5047, 0.8301, 0.6138], ["N", 0.503, 0.3308, 0.6138], ["N", 0.671, 0.6637, 0.6144], ["N", 0.8356, 0.9947, 0.6137], ["N", 0.6695, 0.1632, 0.6136], ["N", 0.8356, 0.4959, 0.6144], ["N", 0.0021, 0.8309, 0.6132], ["N", 0.0028, 0.3302, 0.6145], ["Ga", 0.1662, 0.6659, 0.5698], ["Ga", 0.334, 0.0003, 0.5695], ["Ga", 0.1667, 0.1652, 0.5697], ["Ga", 0.3345, 0.4996, 0.5698], ["Ga", 0.5015, 0.8333, 0.5698], ["Ga", 0.5004, 0.3333, 0.57], ["Ga", 0.6671, 0.6664, 0.5704], ["Ga", 0.8336, 0.9989, 0.5701], ["Ga", 0.6671, 0.1663, 0.5699], ["Ga", 0.8337, 0.4997, 0.5701], ["Ga", 0.9999, 0.8333, 0.5698], ["Ga", 0.0, 0.333, 0.5701], ["N", 0.0, 0.5, 0.5556], ["N", 0.1667, 0.8333, 0.5556], ["N", 0.0, 0.0, 0.5556], ["N", 0.1667, 0.3333, 0.5556], ["N", 0.3333, 0.6667, 0.5556], ["N", 0.3333, 0.1667, 0.5556], ["N", 0.5, 0.5, 0.5556], ["N", 0.6667, 0.8333, 0.5556], ["N", 0.5, 0.0, 0.5556], ["N", 0.6667, 0.3333, 0.5556], ["N", 0.8333, 0.6667, 0.5556], ["N", 0.8333, 0.1667, 0.5556], ["Ga", 0.0, 0.5, 0.5118], ["Ga", 0.1667, 0.8333, 0.5118], ["Ga", 0.0, 0.0, 0.5118], ["Ga", 0.1667, 0.3333, 0.5118], ["Ga", 0.3333, 0.6667, 0.5118], ["Ga", 0.3333, 0.1667, 0.5118], ["Ga", 0.5, 0.5, 0.5118], ["Ga", 0.6667, 0.8333, 0.5118], ["Ga", 0.5, 0.0, 0.5118], ["Ga", 0.6667, 0.3333, 0.5118], ["Ga", 0.8333, 0.6667, 0.5118], ["Ga", 0.8333, 0.1667, 0.5118], ["N", 0.1667, 0.6667, 0.4975], ["N", 0.3333, 1.0, 0.4975], ["N", 0.1667, 0.1667, 0.4975], ["N", 0.3333, 0.5, 0.4975], ["N", 0.5, 0.8333, 0.4975], ["N", 0.5, 0.3333, 0.4975], ["N", 0.6667, 0.6667, 0.4975], ["N", 0.8333, 1.0, 0.4975], ["N", 0.6667, 0.1667, 0.4975], ["N", 0.8333, 0.5, 0.4975], ["N", 0.0, 0.8333, 0.4975], ["N", 1.0, 0.3333, 0.4975], ["Ga", 0.1667, 0.6667, 0.4537], ["Ga", 0.3333, 1.0, 0.4537], ["Ga", 0.1667, 0.1667, 0.4537], ["Ga", 0.3333, 0.5, 0.4537], ["Ga", 0.5, 0.8333, 0.4537], ["Ga", 0.5, 0.3333, 0.4537], ["Ga", 0.6667, 0.6667, 0.4537], ["Ga", 0.8333, 1.0, 0.4537], ["Ga", 0.6667, 0.1667, 0.4537], ["Ga", 0.8333, 0.5, 0.4537], ["Ga", 0.0, 0.8333, 0.4537], ["Ga", 1.0, 0.3333, 0.4537], ["N", 0.0, 0.5, 0.4393], ["N", 0.1667, 0.8333, 0.4393], ["N", 0.0, 0.0, 0.4393], ["N", 0.1667, 0.3333, 0.4393], ["N", 0.3333, 0.6667, 0.4393], ["N", 0.3333, 0.1667, 0.4393], ["N", 0.5, 0.5, 0.4393], ["N", 0.6667, 0.8333, 0.4393], ["N", 0.5, 0.0, 0.4393], ["N", 0.6667, 0.3333, 0.4393], ["N", 0.8333, 0.6667, 0.4393], ["N", 0.8333, 0.1667, 0.4393], ["Ga", 0.0, 0.5, 0.3955], ["Ga", 0.1667, 0.8333, 0.3955], ["Ga", 0.0, 0.0, 0.3955], ["Ga", 0.1667, 0.3333, 0.3955], ["Ga", 0.3333, 0.6667, 0.3955], ["Ga", 0.3333, 0.1667, 0.3955], ["Ga", 0.5, 0.5, 0.3955], ["Ga", 0.6667, 0.8333, 0.3955], ["Ga", 0.5, 0.0, 0.3955], ["Ga", 0.6667, 0.3333, 0.3955], ["Ga", 0.8333, 0.6667, 0.3955], ["Ga", 0.8333, 0.1667, 0.3955], ["N", 0.1667, 0.6667, 0.3812], ["N", 0.3333, 1.0, 0.3812], ["N", 0.1667, 0.1667, 0.3812], ["N", 0.3333, 0.5, 0.3812], ["N", 0.5, 0.8333, 0.3812], ["N", 0.5, 0.3333, 0.3812], ["N", 0.6667, 0.6667, 0.3812], ["N", 0.8333, 1.0, 0.3812], ["N", 0.6667, 0.1667, 0.3812], ["N", 0.8333, 0.5, 0.3812], ["N", 0.0, 0.8333, 0.3812], ["N", 1.0, 0.3333, 0.3812], ["H", 0.3333, 1.0, 0.3584], ["H", 0.1667, 0.1667, 0.3584], ["H", 0.3333, 0.5, 0.3584], ["H", 0.5, 0.8333, 0.3584], ["H", 0.6667, 0.6667, 0.3584], ["H", 0.6667, 0.1667, 0.3584], ["H", 0.8333, 0.5, 0.3584], ["H", 0.0, 0.8333, 0.3584], ["H", 1.0, 0.3333, 0.3584], ["Ga", 0.9927, 0.4984, 0.0015], ["Ga", 0.1604, 0.8312, 0.9979], ["Ga", 0.0047, 0.0043, 0.0007], ["Ga", 0.1641, 0.3425, 0.9952], ["Ga", 0.3328, 0.6696, 0.0012], ["Ga", 0.3307, 0.1661, 0.9949], ["Ga", 0.4948, 0.4998, 0.9974], ["Ga", 0.6654, 0.834, 0.9987], ["Ga", 0.4946, 0.003, 0.0003], ["Ga", 0.664, 0.3367, 0.0088], ["Ga", 0.8305, 0.6721, 0.0033], ["Ga", 0.832, 0.1665, 0.0023], ["N", 0.1622, 0.6662, 0.0135], ["N", 0.3263, 0.9993, 0.013], ["N", 0.1701, 0.1765, 0.0121], ["N", 0.3305, 0.5015, 0.0136], ["N", 0.501, 0.8387, 0.014], ["N", 0.494, 0.3319, 0.0136], ["N", 0.6601, 0.6666, 0.0146], ["N", 0.8327, 0.9988, 0.0143], ["N", 0.664, 0.168, 0.0147], ["N", 0.8302, 0.5039, 0.0164], ["N", 0.0001, 0.8362, 0.0152], ["N", 0.9983, 0.3349, 0.0145], ["Ga", 0.1667, 0.6676, 0.0579], ["Ga", 0.3316, 0.0003, 0.0572], ["Ga", 0.168, 0.1692, 0.0566], ["Ga", 0.3324, 0.4993, 0.0574], ["Ga", 0.5007, 0.8339, 0.058], ["Ga", 0.4961, 0.3329, 0.0583], ["Ga", 0.6647, 0.6665, 0.0581], ["Ga", 0.8334, 0.9987, 0.0582], ["Ga", 0.6663, 0.165, 0.0594], ["Ga", 0.8348, 0.5019, 0.0601], ["Ga", 0.0013, 0.8346, 0.0586], ["Ga", 0.0016, 0.3336, 0.0581], ["N", 0.0, 0.5, 0.0725], ["N", 0.1667, 0.8333, 0.0725], ["N", 0.0, 0.0, 0.0725], ["N", 0.1667, 0.3333, 0.0725], ["N", 0.3333, 0.6667, 0.0725], ["N", 0.3333, 0.1667, 0.0725], ["N", 0.5, 0.5, 0.0725], ["N", 0.6667, 0.8333, 0.0725], ["N", 0.5, 0.0, 0.0725], ["N", 0.6667, 0.3333, 0.0725], ["N", 0.8333, 0.6667, 0.0725], ["N", 0.8333, 0.1667, 0.0725], ["Ga", 0.0, 0.5, 0.1163], ["Ga", 0.1667, 0.8333, 0.1163], ["Ga", 0.0, 0.0, 0.1163], ["Ga", 0.1667, 0.3333, 0.1163], ["Ga", 0.3333, 0.6667, 0.1163], ["Ga", 0.3333, 0.1667, 0.1163], ["Ga", 0.5, 0.5, 0.1163], ["Ga", 0.6667, 0.8333, 0.1163], ["Ga", 0.5, 0.0, 0.1163], ["Ga", 0.6667, 0.3333, 0.1163], ["Ga", 0.8333, 0.6667, 0.1163], ["Ga", 0.8333, 0.1667, 0.1163], ["N", 0.1667, 0.6667, 0.1306], ["N", 0.3333, 1.0, 0.1306], ["N", 0.1667, 0.1667, 0.1306], ["N", 0.3333, 0.5, 0.1306], ["N", 0.5, 0.8333, 0.1306], ["N", 0.5, 0.3333, 0.1306], ["N", 0.6667, 0.6667, 0.1306], ["N", 0.8333, 1.0, 0.1306], ["N", 0.6667, 0.1667, 0.1306], ["N", 0.8333, 0.5, 0.1306], ["N", 0.0, 0.8333, 0.1306], ["N", 1.0, 0.3333, 0.1306], ["Ga", 0.1667, 0.6667, 0.1744], ["Ga", 0.3333, 1.0, 0.1744], ["Ga", 0.1667, 0.1667, 0.1744], ["Ga", 0.3333, 0.5, 0.1744], ["Ga", 0.5, 0.8333, 0.1744], ["Ga", 0.5, 0.3333, 0.1744], ["Ga", 0.6667, 0.6667, 0.1744], ["Ga", 0.8333, 1.0, 0.1744], ["Ga", 0.6667, 0.1667, 0.1744], ["Ga", 0.8333, 0.5, 0.1744], ["Ga", 0.0, 0.8333, 0.1744], ["Ga", 1.0, 0.3333, 0.1744], ["N", 0.0, 0.5, 0.1887], ["N", 0.1667, 0.8333, 0.1887], ["N", 0.0, 0.0, 0.1887], ["N", 0.1667, 0.3333, 0.1887], ["N", 0.3333, 0.6667, 0.1887], ["N", 0.3333, 0.1667, 0.1887], ["N", 0.5, 0.5, 0.1887], ["N", 0.6667, 0.8333, 0.1887], ["N", 0.5, 0.0, 0.1887], ["N", 0.6667, 0.3333, 0.1887], ["N", 0.8333, 0.6667, 0.1887], ["N", 0.8333, 0.1667, 0.1887], ["Ga", 0.0, 0.5, 0.2326], ["Ga", 0.1667, 0.8333, 0.2326], ["Ga", 0.0, 0.0, 0.2326], ["Ga", 0.1667, 0.3333, 0.2326], ["Ga", 0.3333, 0.6667, 0.2326], ["Ga", 0.3333, 0.1667, 0.2326], ["Ga", 0.5, 0.5, 0.2326], ["Ga", 0.6667, 0.8333, 0.2326], ["Ga", 0.5, 0.0, 0.2326], ["Ga", 0.6667, 0.3333, 0.2326], ["Ga", 0.8333, 0.6667, 0.2326], ["Ga", 0.8333, 0.1667, 0.2326], ["N", 0.1667, 0.6667, 0.2469], ["N", 0.3333, 1.0, 0.2469], ["N", 0.1667, 0.1667, 0.2469], ["N", 0.3333, 0.5, 0.2469], ["N", 0.5, 0.8333, 0.2469], ["N", 0.5, 0.3333, 0.2469], ["N", 0.6667, 0.6667, 0.2469], ["N", 0.8333, 1.0, 0.2469], ["N", 0.6667, 0.1667, 0.2469], ["N", 0.8333, 0.5, 0.2469], ["N", 0.0, 0.8333, 0.2469], ["N", 1.0, 0.3333, 0.2469], ["H", 0.3333, 1.0, 0.2697], ["H", 0.1667, 0.1667, 0.2697], ["H", 0.3333, 0.5, 0.2697], ["H", 0.5, 0.8333, 0.2697], ["H", 0.6667, 0.6667, 0.2697], ["H", 0.6667, 0.1667, 0.2697], ["H", 0.8333, 0.5, 0.2697], ["H", 0.0, 0.8333, 0.2697], ["H", 1.0, 0.3333, 0.2697], ["N", 0.0088, 0.0037, 0.6712], ["O", 0.904, 0.5128, 0.7619], ["O", 0.9392, 0.7457, 0.7898], ["O", 0.7372, 0.8105, 0.7846], ["O", 0.6572, 0.9807, 0.7183], ["O", 0.0636, 0.5131, 0.8402], ["O", 0.4723, 0.325, 0.8976], ["O", 0.8341, 0.1624, 0.961], ["O", 0.8955, 0.924, 0.9028], ["Sc", 0.3188, 0.3306, 0.9315], ["Hf", 0.6516, 0.4191, 0.8745], ["O", 0.285, 0.2568, 0.7794], ["Sc", 0.848, 0.7516, 0.879], ["O", 0.6981, 0.2814, 0.8902], ["N", 0.6204, 0.5423, 0.7821], ["Hf", 0.2477, 0.5697, 0.9251], ["O", 0.0561, 0.457, 0.7265], ["Hf", 0.5925, 0.18, 0.8119], ["Sc", 0.2366, 0.3847, 0.7522], ["O", 0.534, 0.4913, 0.6705], ["N", 0.3594, 0.8463, 0.7262], ["O", 0.0618, 0.541, 0.9097], ["Hf", 0.414, 0.9237, 0.8741], ["Sc", 0.2118, 0.489, 0.8172], ["Hf", 0.36, 0.8169, 0.8095], ["O", 0.6263, 0.7066, 0.8963], ["N", 0.3754, 0.7503, 0.899], ["N", 0.0857, 0.3378, 0.7858], ["O", 0.8773, 0.1216, 0.8441], ["Sc", 0.491, 0.1603, 0.9262], ["O", 0.3441, 0.3034, 0.7226], ["Hf", 0.7595, 0.6752, 0.8152], ["N", 0.3111, 0.5766, 0.7266], ["Sc", 0.4762, 0.7704, 0.7011], ["Sc", 0.9124, 0.2322, 0.7567], ["O", 0.495, 0.9845, 0.6689], ["O", 0.6925, 0.4824, 0.7187], ["N", 0.9263, 0.6709, 0.8433], ["Hf", 0.9548, 0.5483, 0.8071], ["N", 0.158, 0.3811, 0.9523], ["O", 0.0475, 0.6926, 0.7193], ["N", 0.7886, 0.2831, 0.727], ["Hf", 0.1812, 0.4863, 0.6895], ["O", 0.8578, 0.6659, 0.6702], ["O", 0.4985, 0.0142, 0.9583], ["Sc", 0.843, 0.995, 0.6968], ["O", 0.512, 0.2629, 0.7799], ["O", 0.3904, 0.6792, 0.8349], ["N", 0.7706, 0.5695, 0.9057], ["Hf", 0.5121, 0.8626, 0.9363], ["O", 0.3307, 0.6561, 0.6679], ["Hf", 0.9919, 0.0857, 0.8761], ["O", 0.901, 0.1726, 0.9042], ["O", 0.866, 0.8351, 0.7202], ["Sc", 0.5406, 0.9987, 0.7525], ["O", 0.8275, 0.6712, 0.9617], ["Sc", 0.9593, 0.3295, 0.9369], ["Sc", 0.9343, 0.899, 0.7629], ["Hf", 0.5446, 0.6721, 0.7665], ["O", 0.8164, 0.1349, 0.6689], ["N", 0.1109, 0.0481, 0.8436], ["O", 0.4065, 0.0047, 0.7859], ["O", 0.7061, 0.121, 0.7834], ["Sc", 0.6966, 0.4193, 0.7638], ["O", 0.5892, 0.5335, 0.8446], ["Hf", 0.4549, 0.3893, 0.8075], ["O", 0.4742, 0.2451, 0.839], ["O", 0.5206, 0.8359, 0.7809], ["N", 0.6693, 0.8348, 0.9546], ["N", 0.2461, 0.8432, 0.8446], ["Hf", 0.6753, 0.1557, 0.6944], ["O", 0.0134, 0.0049, 0.959], ["Hf", 0.3399, 0.9734, 0.6964], ["O", 0.189, 0.0057, 0.7192], ["Sc", 0.0991, 0.8786, 0.821], ["O", 0.1315, 0.0033, 0.783], ["O", 0.918, 0.0583, 0.7846], ["O", 0.3467, 0.7016, 0.9596], ["Sc", 0.4602, 0.6217, 0.8711], ["O", 0.5835, 0.6926, 0.724], ["Hf", 0.6585, 0.6432, 0.9363], ["O", 0.182, 0.8537, 0.6671], ["Hf", 0.2975, 0.2021, 0.8652], ["O", 0.3253, 0.4792, 0.8995], ["Hf", 0.1887, 0.6646, 0.7436], ["N", 0.4898, 0.4923, 0.9554], ["O", 0.0063, 0.487, 0.6712], ["Hf", 0.9588, 0.6415, 0.9345], ["N", 0.271, 0.3377, 0.8367], ["Sc", 0.325, 0.1149, 0.7584], ["O", 0.6635, 0.3107, 0.6697], ["O", 0.593, 0.0154, 0.9047], ["Hf", 0.5062, 0.3222, 0.6972], ["Hf", 0.1099, 0.1729, 0.8055], ["O", 0.9405, 0.4787, 0.9611], ["O", 0.6703, 0.8136, 0.6713], ["Hf", 0.8927, 0.4838, 0.7112], ["Sc", 0.018, 0.8309, 0.6929], ["O", 0.347, 0.0383, 0.8968], ["O", 0.3721, 0.5158, 0.7862], ["N", 0.0213, 0.1687, 0.7251], ["N", 0.1856, 0.669, 0.7892], ["Sc", 0.8571, 0.0112, 0.9398], ["N", 0.1707, 0.1661, 0.9014], ["O", 0.0426, 0.7865, 0.9004], ["N", 0.4932, 0.1454, 0.7206], ["O", 0.1876, 0.3292, 0.6686], ["N", 0.3353, 0.1584, 0.9521], ["Sc", 0.1567, 0.9941, 0.9294], ["Sc", 0.7392, 0.1397, 0.8743], ["Sc", 0.0878, 0.6666, 0.8691], ["O", 0.7818, 0.8322, 0.8418], ["O", 0.3486, 0.1713, 0.6697], ["O", 0.1235, 0.8099, 0.9565], ["Sc", 0.6945, 0.6568, 0.6942], ["Hf", 0.1596, 0.162, 0.697], ["N", 0.5726, 0.019, 0.8415], ["Sc", 0.744, 0.9765, 0.8121], ["N", 0.7531, 0.3863, 0.8145]]}, "structure_after_r2scan": {"lattice_angstrom": [[9.567, 5.524, 0.0], [-9.567, 5.524, 0.0], [0.0, 0.0, 44.671]], "sites_fractional": [["Ga", 0.9996, 0.498, 0.627], ["Ga", 0.166, 0.8339, 0.6273], ["Ga", 0.9998, 0.0004, 0.6298], ["Ga", 0.1709, 0.3314, 0.6254], ["Ga", 0.329, 0.6614, 0.628], ["Ga", 0.3341, 0.1663, 0.6273], ["Ga", 0.5019, 0.4996, 0.6288], ["Ga", 0.6667, 0.8319, 0.6291], ["Ga", 0.4993, 0.9985, 0.6273], ["Ga", 0.6668, 0.3324, 0.6275], ["Ga", 0.8362, 0.6661, 0.6288], ["Ga", 0.833, 0.1644, 0.6277], ["N", 0.1651, 0.6661, 0.6136], ["N", 0.3338, 0.9999, 0.6132], ["N", 0.1673, 0.1633, 0.613], ["N", 0.3375, 0.5003, 0.6132], ["N", 0.4982, 0.8298, 0.6147], ["N", 0.501, 0.3334, 0.6137], ["N", 0.6689, 0.6662, 0.6145], ["N", 0.832, 0.9977, 0.6138], ["N", 0.6666, 0.166, 0.6134], ["N", 0.8335, 0.4991, 0.6139], ["N", 0.9988, 0.8331, 0.6138], ["N", 0.0013, 0.3314, 0.6136], ["Ga", 0.1668, 0.667, 0.5699], ["Ga", 0.3334, 0.0002, 0.5698], ["Ga", 0.1664, 0.1653, 0.5697], ["Ga", 0.3347, 0.5006, 0.5698], ["Ga", 0.5001, 0.8328, 0.5705], ["Ga", 0.5, 0.3336, 0.57], ["Ga", 0.6672, 0.6668, 0.5706], ["Ga", 0.8334, 0.9994, 0.5703], ["Ga", 0.6667, 0.1667, 0.5699], ["Ga", 0.8332, 0.5004, 0.57], ["Ga", 0.9995, 0.8336, 0.5703], ["Ga", 0.9998, 0.3328, 0.5698], ["N", 0.0, 0.5, 0.5556], ["N", 0.1667, 0.8333, 0.5556], ["N", 0.0, 0.0, 0.5556], ["N", 0.1667, 0.3333, 0.5556], ["N", 0.3333, 0.6667, 0.5556], ["N", 0.3333, 0.1667, 0.5556], ["N", 0.5, 0.5, 0.5556], ["N", 0.6667, 0.8333, 0.5556], ["N", 0.5, 0.0, 0.5556], ["N", 0.6667, 0.3333, 0.5556], ["N", 0.8333, 0.6667, 0.5556], ["N", 0.8333, 0.1667, 0.5556], ["Ga", 0.0, 0.5, 0.5118], ["Ga", 0.1667, 0.8333, 0.5118], ["Ga", 0.0, 0.0, 0.5118], ["Ga", 0.1667, 0.3333, 0.5118], ["Ga", 0.3333, 0.6667, 0.5118], ["Ga", 0.3333, 0.1667, 0.5118], ["Ga", 0.5, 0.5, 0.5118], ["Ga", 0.6667, 0.8333, 0.5118], ["Ga", 0.5, 0.0, 0.5118], ["Ga", 0.6667, 0.3333, 0.5118], ["Ga", 0.8333, 0.6667, 0.5118], ["Ga", 0.8333, 0.1667, 0.5118], ["N", 0.1667, 0.6667, 0.4975], ["N", 0.3333, 1.0, 0.4975], ["N", 0.1667, 0.1667, 0.4975], ["N", 0.3333, 0.5, 0.4975], ["N", 0.5, 0.8333, 0.4975], ["N", 0.5, 0.3333, 0.4975], ["N", 0.6667, 0.6667, 0.4975], ["N", 0.8333, 1.0, 0.4975], ["N", 0.6667, 0.1667, 0.4975], ["N", 0.8333, 0.5, 0.4975], ["N", 0.0, 0.8333, 0.4975], ["N", 1.0, 0.3333, 0.4975], ["Ga", 0.1667, 0.6667, 0.4537], ["Ga", 0.3333, 1.0, 0.4537], ["Ga", 0.1667, 0.1667, 0.4537], ["Ga", 0.3333, 0.5, 0.4537], ["Ga", 0.5, 0.8333, 0.4537], ["Ga", 0.5, 0.3333, 0.4537], ["Ga", 0.6667, 0.6667, 0.4537], ["Ga", 0.8333, 1.0, 0.4537], ["Ga", 0.6667, 0.1667, 0.4537], ["Ga", 0.8333, 0.5, 0.4537], ["Ga", 0.0, 0.8333, 0.4537], ["Ga", 1.0, 0.3333, 0.4537], ["N", 0.0, 0.5, 0.4393], ["N", 0.1667, 0.8333, 0.4393], ["N", 0.0, 0.0, 0.4393], ["N", 0.1667, 0.3333, 0.4393], ["N", 0.3333, 0.6667, 0.4393], ["N", 0.3333, 0.1667, 0.4393], ["N", 0.5, 0.5, 0.4393], ["N", 0.6667, 0.8333, 0.4393], ["N", 0.5, 0.0, 0.4393], ["N", 0.6667, 0.3333, 0.4393], ["N", 0.8333, 0.6667, 0.4393], ["N", 0.8333, 0.1667, 0.4393], ["Ga", 0.0, 0.5, 0.3955], ["Ga", 0.1667, 0.8333, 0.3955], ["Ga", 0.0, 0.0, 0.3955], ["Ga", 0.1667, 0.3333, 0.3955], ["Ga", 0.3333, 0.6667, 0.3955], ["Ga", 0.3333, 0.1667, 0.3955], ["Ga", 0.5, 0.5, 0.3955], ["Ga", 0.6667, 0.8333, 0.3955], ["Ga", 0.5, 0.0, 0.3955], ["Ga", 0.6667, 0.3333, 0.3955], ["Ga", 0.8333, 0.6667, 0.3955], ["Ga", 0.8333, 0.1667, 0.3955], ["N", 0.1667, 0.6667, 0.3812], ["N", 0.3333, 1.0, 0.3812], ["N", 0.1667, 0.1667, 0.3812], ["N", 0.3333, 0.5, 0.3812], ["N", 0.5, 0.8333, 0.3812], ["N", 0.5, 0.3333, 0.3812], ["N", 0.6667, 0.6667, 0.3812], ["N", 0.8333, 1.0, 0.3812], ["N", 0.6667, 0.1667, 0.3812], ["N", 0.8333, 0.5, 0.3812], ["N", 0.0, 0.8333, 0.3812], ["N", 1.0, 0.3333, 0.3812], ["H", 0.3333, 1.0, 0.3584], ["H", 0.1667, 0.1667, 0.3584], ["H", 0.3333, 0.5, 0.3584], ["H", 0.5, 0.8333, 0.3584], ["H", 0.6667, 0.6667, 0.3584], ["H", 0.6667, 0.1667, 0.3584], ["H", 0.8333, 0.5, 0.3584], ["H", 0.0, 0.8333, 0.3584], ["H", 1.0, 0.3333, 0.3584], ["Ga", 0.9922, 0.4961, 0.0014], ["Ga", 0.1599, 0.8293, 0.9983], ["Ga", 0.0056, 0.0043, 0.0011], ["Ga", 0.1637, 0.3415, 0.9951], ["Ga", 0.3358, 0.6696, 0.0], ["Ga", 0.3301, 0.1647, 0.9951], ["Ga", 0.4958, 0.4989, 0.9971], ["Ga", 0.6674, 0.8353, 0.9988], ["Ga", 0.4958, 0.9999, 0.9979], ["Ga", 0.6656, 0.3366, 0.0078], ["Ga", 0.8307, 0.6719, 0.0033], ["Ga", 0.8332, 0.1663, 0.0018], ["N", 0.1638, 0.6641, 0.0132], ["N", 0.3285, 0.9974, 0.0125], ["N", 0.1709, 0.1765, 0.0127], ["N", 0.3314, 0.5014, 0.0134], ["N", 0.5013, 0.8381, 0.0139], ["N", 0.4953, 0.3311, 0.0137], ["N", 0.6607, 0.6663, 0.0147], ["N", 0.8344, 0.9999, 0.0148], ["N", 0.6638, 0.1666, 0.014], ["N", 0.8312, 0.504, 0.0165], ["N", 0.0006, 0.8356, 0.0155], ["N", 0.9985, 0.3342, 0.0147], ["Ga", 0.1671, 0.6671, 0.0575], ["Ga", 0.3325, 0.0, 0.0566], ["Ga", 0.1683, 0.1695, 0.0566], ["Ga", 0.3324, 0.4995, 0.057], ["Ga", 0.5005, 0.834, 0.0575], ["Ga", 0.4964, 0.3329, 0.058], ["Ga", 0.6646, 0.6664, 0.0579], ["Ga", 0.8335, 0.9988, 0.0581], ["Ga", 0.6659, 0.1645, 0.0586], ["Ga", 0.8346, 0.5018, 0.0598], ["Ga", 0.0012, 0.8345, 0.0585], ["Ga", 0.0016, 0.3335, 0.058], ["N", 0.0, 0.5, 0.0725], ["N", 0.1667, 0.8333, 0.0725], ["N", 0.0, 0.0, 0.0725], ["N", 0.1667, 0.3333, 0.0725], ["N", 0.3333, 0.6667, 0.0725], ["N", 0.3333, 0.1667, 0.0725], ["N", 0.5, 0.5, 0.0725], ["N", 0.6667, 0.8333, 0.0725], ["N", 0.5, 0.0, 0.0725], ["N", 0.6667, 0.3333, 0.0725], ["N", 0.8333, 0.6667, 0.0725], ["N", 0.8333, 0.1667, 0.0725], ["Ga", 0.0, 0.5, 0.1163], ["Ga", 0.1667, 0.8333, 0.1163], ["Ga", 0.0, 0.0, 0.1163], ["Ga", 0.1667, 0.3333, 0.1163], ["Ga", 0.3333, 0.6667, 0.1163], ["Ga", 0.3333, 0.1667, 0.1163], ["Ga", 0.5, 0.5, 0.1163], ["Ga", 0.6667, 0.8333, 0.1163], ["Ga", 0.5, 0.0, 0.1163], ["Ga", 0.6667, 0.3333, 0.1163], ["Ga", 0.8333, 0.6667, 0.1163], ["Ga", 0.8333, 0.1667, 0.1163], ["N", 0.1667, 0.6667, 0.1306], ["N", 0.3333, 1.0, 0.1306], ["N", 0.1667, 0.1667, 0.1306], ["N", 0.3333, 0.5, 0.1306], ["N", 0.5, 0.8333, 0.1306], ["N", 0.5, 0.3333, 0.1306], ["N", 0.6667, 0.6667, 0.1306], ["N", 0.8333, 1.0, 0.1306], ["N", 0.6667, 0.1667, 0.1306], ["N", 0.8333, 0.5, 0.1306], ["N", 0.0, 0.8333, 0.1306], ["N", 1.0, 0.3333, 0.1306], ["Ga", 0.1667, 0.6667, 0.1744], ["Ga", 0.3333, 1.0, 0.1744], ["Ga", 0.1667, 0.1667, 0.1744], ["Ga", 0.3333, 0.5, 0.1744], ["Ga", 0.5, 0.8333, 0.1744], ["Ga", 0.5, 0.3333, 0.1744], ["Ga", 0.6667, 0.6667, 0.1744], ["Ga", 0.8333, 1.0, 0.1744], ["Ga", 0.6667, 0.1667, 0.1744], ["Ga", 0.8333, 0.5, 0.1744], ["Ga", 0.0, 0.8333, 0.1744], ["Ga", 1.0, 0.3333, 0.1744], ["N", 0.0, 0.5, 0.1887], ["N", 0.1667, 0.8333, 0.1887], ["N", 0.0, 0.0, 0.1887], ["N", 0.1667, 0.3333, 0.1887], ["N", 0.3333, 0.6667, 0.1887], ["N", 0.3333, 0.1667, 0.1887], ["N", 0.5, 0.5, 0.1887], ["N", 0.6667, 0.8333, 0.1887], ["N", 0.5, 0.0, 0.1887], ["N", 0.6667, 0.3333, 0.1887], ["N", 0.8333, 0.6667, 0.1887], ["N", 0.8333, 0.1667, 0.1887], ["Ga", 0.0, 0.5, 0.2326], ["Ga", 0.1667, 0.8333, 0.2326], ["Ga", 0.0, 0.0, 0.2326], ["Ga", 0.1667, 0.3333, 0.2326], ["Ga", 0.3333, 0.6667, 0.2326], ["Ga", 0.3333, 0.1667, 0.2326], ["Ga", 0.5, 0.5, 0.2326], ["Ga", 0.6667, 0.8333, 0.2326], ["Ga", 0.5, 0.0, 0.2326], ["Ga", 0.6667, 0.3333, 0.2326], ["Ga", 0.8333, 0.6667, 0.2326], ["Ga", 0.8333, 0.1667, 0.2326], ["N", 0.1667, 0.6667, 0.2469], ["N", 0.3333, 1.0, 0.2469], ["N", 0.1667, 0.1667, 0.2469], ["N", 0.3333, 0.5, 0.2469], ["N", 0.5, 0.8333, 0.2469], ["N", 0.5, 0.3333, 0.2469], ["N", 0.6667, 0.6667, 0.2469], ["N", 0.8333, 1.0, 0.2469], ["N", 0.6667, 0.1667, 0.2469], ["N", 0.8333, 0.5, 0.2469], ["N", 0.0, 0.8333, 0.2469], ["N", 1.0, 0.3333, 0.2469], ["H", 0.3333, 1.0, 0.2697], ["H", 0.1667, 0.1667, 0.2697], ["H", 0.3333, 0.5, 0.2697], ["H", 0.5, 0.8333, 0.2697], ["H", 0.6667, 0.6667, 0.2697], ["H", 0.6667, 0.1667, 0.2697], ["H", 0.8333, 0.5, 0.2697], ["H", 0.0, 0.8333, 0.2697], ["H", 1.0, 0.3333, 0.2697], ["N", 0.9981, 0.0095, 0.6718], ["O", 0.874, 0.4521, 0.7784], ["O", 0.9392, 0.7737, 0.7895], ["O", 0.7382, 0.8323, 0.791], ["O", 0.6704, 0.0125, 0.7201], ["O", 0.0846, 0.5119, 0.8462], ["O", 0.4645, 0.3206, 0.8973], ["O", 0.8409, 0.162, 0.9609], ["O", 0.9006, 0.9093, 0.9058], ["Sc", 0.3174, 0.3245, 0.9314], ["Hf", 0.6527, 0.4099, 0.8762], ["O", 0.2938, 0.2709, 0.7809], ["Sc", 0.8837, 0.7494, 0.8803], ["O", 0.6861, 0.2747, 0.9008], ["N", 0.6408, 0.5615, 0.7846], ["Hf", 0.2461, 0.5623, 0.9254], ["O", 0.02, 0.4762, 0.7259], ["Hf", 0.5885, 0.189, 0.8144], ["Sc", 0.2401, 0.3911, 0.7526], ["O", 0.5261, 0.4999, 0.6702], ["N", 0.3434, 0.8448, 0.7255], ["O", 0.0573, 0.5303, 0.9114], ["Hf", 0.4194, 0.9322, 0.8735], ["Sc", 0.2245, 0.505, 0.8163], ["Hf", 0.3643, 0.8262, 0.8089], ["O", 0.5797, 0.7184, 0.9038], ["N", 0.3422, 0.7427, 0.8962], ["N", 0.0928, 0.3577, 0.7856], ["O", 0.8791, 0.1297, 0.8424], ["Sc", 0.4931, 0.1557, 0.9271], ["O", 0.3429, 0.307, 0.723], ["Hf", 0.7753, 0.6986, 0.8181], ["N", 0.2768, 0.5674, 0.7267], ["Sc", 0.4278, 0.7364, 0.703], ["Sc", 0.912, 0.2925, 0.7571], ["O", 0.4914, 0.002, 0.6687], ["O", 0.6786, 0.5002, 0.7177], ["N", 0.9347, 0.6686, 0.842], ["Hf", 0.933, 0.5032, 0.821], ["N", 0.1556, 0.3774, 0.9527], ["O", 0.0036, 0.6905, 0.723], ["N", 0.7703, 0.3188, 0.7255], ["Hf", 0.1377, 0.4508, 0.6933], ["O", 0.8493, 0.6646, 0.6713], ["O", 0.5079, 0.0063, 0.9561], ["Sc", 0.8219, 0.9951, 0.6946], ["O", 0.5305, 0.2872, 0.7805], ["O", 0.4037, 0.6935, 0.834], ["N", 0.769, 0.5755, 0.9057], ["Hf", 0.5208, 0.8494, 0.9317], ["O", 0.2994, 0.6294, 0.6686], ["Hf", 0.9705, 0.058, 0.8733], ["O", 0.897, 0.1634, 0.9023], ["O", 0.8522, 0.851, 0.7207], ["Sc", 0.5343, 0.0071, 0.7525], ["O", 0.8249, 0.6658, 0.9622], ["Sc", 0.9549, 0.3232, 0.935], ["Sc", 0.9318, 0.9158, 0.7639], ["Hf", 0.5609, 0.6894, 0.7691], ["O", 0.8105, 0.1478, 0.6686], ["N", 0.1179, 0.0616, 0.8413], ["O", 0.4006, 0.0151, 0.785], ["O", 0.7064, 0.1469, 0.7825], ["Sc", 0.7021, 0.4323, 0.7599], ["O", 0.5978, 0.5459, 0.8467], ["Hf", 0.4635, 0.4065, 0.8083], ["O", 0.4639, 0.2503, 0.8381], ["O", 0.5263, 0.8535, 0.779], ["N", 0.6784, 0.8384, 0.9561], ["N", 0.2544, 0.8553, 0.8438], ["Hf", 0.67, 0.1689, 0.6956], ["O", 0.0183, 0.0054, 0.9601], ["Hf", 0.3327, 0.9798, 0.6962], ["O", 0.1789, 0.0116, 0.7186], ["Sc", 0.1075, 0.8856, 0.8187], ["O", 0.1328, 0.0209, 0.781], ["O", 0.9225, 0.0802, 0.7819], ["O", 0.3589, 0.698, 0.9584], ["Sc", 0.4524, 0.6129, 0.8701], ["O", 0.5639, 0.6915, 0.7255], ["Hf", 0.6586, 0.6459, 0.9362], ["O", 0.1681, 0.8536, 0.6682], ["Hf", 0.2921, 0.2187, 0.8651], ["O", 0.32, 0.4714, 0.8992], ["Hf", 0.1669, 0.6678, 0.7446], ["N", 0.4934, 0.4905, 0.9554], ["O", 0.9927, 0.4832, 0.6686], ["Hf", 0.9579, 0.6337, 0.936], ["N", 0.2816, 0.3625, 0.8368], ["Sc", 0.3283, 0.1303, 0.7587], ["O", 0.6694, 0.3322, 0.6696], ["O", 0.5997, 0.0016, 0.9004], ["Hf", 0.5, 0.3315, 0.6969], ["Hf", 0.1097, 0.1839, 0.805], ["O", 0.9293, 0.4669, 0.9617], ["O", 0.6664, 0.8228, 0.6709], ["Hf", 0.8723, 0.503, 0.7014], ["Sc", 0.0095, 0.8431, 0.6949], ["O", 0.3498, 0.0345, 0.8985], ["O", 0.3867, 0.5327, 0.7853], ["N", 0.0489, 0.2379, 0.7212], ["N", 0.19, 0.6775, 0.7894], ["Sc", 0.8649, 0.0109, 0.9394], ["N", 0.1578, 0.1536, 0.901], ["O", 0.0582, 0.7793, 0.9013], ["N", 0.4838, 0.1498, 0.7206], ["O", 0.1887, 0.3316, 0.6665], ["N", 0.3335, 0.1559, 0.9528], ["Sc", 0.1553, 0.9941, 0.9284], ["Sc", 0.745, 0.1625, 0.8729], ["Sc", 0.132, 0.6801, 0.8729], ["O", 0.8261, 0.8541, 0.8489], ["O", 0.344, 0.1785, 0.6693], ["O", 0.1178, 0.7975, 0.9578], ["Sc", 0.6819, 0.6679, 0.6948], ["Hf", 0.1577, 0.1742, 0.6957], ["N", 0.5762, 0.0263, 0.8391], ["Sc", 0.7444, 0.0111, 0.8089], ["N", 0.747, 0.3526, 0.8384]]}, "definitions": "The barrier for holes is the channel's valence edge less the insulator's, and that for electrons is the insulator's conduction edge less the channel's. By our own rule, the glass's valence edge passes over one filled level for every 20 anions, which in oxides usually puts it 0.2 to 0.7 eV under the highest, and with nitrogen can put it further. Its conduction edge passes over up to as many empty levels that are spread over fewer than ten atoms.", "run_times": ["r²SCAN and HSE06 on the channel's crystal (4 atoms): 11 s on 16 vCPUs (Intel Xeon).", "melt, quench and vibrations of the glass with PET-MAD, 6 runs (106 atoms): 1,974 to 2,204 s each on 4 vCPUs (AMD EPYC).", "r²SCAN relaxation of the glass in the DFT code, 6 runs (106 atoms): 288 to 618 s each on 16 vCPUs (Intel Xeon).", "levels of the glass in the DFT code, once with HSE06 and twice with dielectric-dependent PBE0, 6 runs (106 atoms): 526 to 1,512 s each on 16 vCPUs (Intel Xeon).", "melt and quench of the insulator on the channel with PET-MAD, 10 runs (287 atoms): 548 to 1,653 s each on 16 vCPUs (AMD EPYC, Intel Xeon).", "r²SCAN relaxation of the stack in the DFT code, 10 runs (377 atoms): 414 to 1,389 s each on 16 vCPUs (Intel Xeon)."]}